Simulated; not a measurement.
{"formula": "ThSi2", "space_group": "P6/mmm", "property": "relaxed structure and ground state", "method": {"name": "rev-vdW-DF2", "program": "VASP 6.6.1", "in_general": "The crystal is relaxed with density functional theory in VASP, a plane-wave PAW code, using rev-vdW-DF2, a nonlocal van der Waals functional, with spin. DFT starts from a learned potential's guess (PET-MAD or PET-OMat) where that lies near the starting structure, and from the starting structure too where the guess goes far. A few collinear magnetic orders are tried wherever a moment survives, and the relaxation keeps the starting symmetry unless such an order lowers it. All this is at 0 K, for perfectly ordered crystals, without zero-point energy, spin–orbit coupling or a Hubbard U. VASP gives the energies, forces and stresses, and our own optimiser moves the atoms and the cell, with the stress corrected for the finite cutoff.", "caveats": ["Real samples usually lack some of their Si. This is the ideal structure, with none missing."]}, "notes": ["Thorium has no stable isotope, so this crystal is radioactive."], "structure": {"cell": {"a": 4.126, "c": 4.144}, "sites": [["Th", "1a", 0, 0, 0], ["Si", "2d", "1/3", "2/3", 0.5]], "relaxed_in": "rev-vdW-DF2", "starting_structure": "a measured one from the Crystallography Open Database", "before_relaxation": {"space_group": "P6/mmm", "cell": {"a": 4.136, "c": 4.126}, "sites": [["Th", "1a", 0, 0, 0], ["Si", "2d", "1/3", "2/3", 0.5]]}}, "values": {"volume_Å3_per_atom": 20.37, "density_g_per_cm3": 7.83, "formation_energy_eV_per_atom": -0.61, "band_gap_eV": 0.0, "magnetic_order": "none"}, "measured": ["Measured at an unlisted temperature: a = 4.136 Å and c = 4.126 Å (Brown, Acta Crystallographica 14, 860, 1961; COD 2310354). The relaxed volume is 0.1% smaller."], "notes_on_the_results": {"notes": ["Relaxed ThSi₂: space group P6/mmm, 3 atoms in the primitive cell, 20.37 Å³ per atom, 7.83 g/cm³", "Neighbours: Th has 12 Si at 3.16 Å. Si has 3 Si at 2.38 Å and 6 Th at 3.16 Å.", "Formation energy: −0.610 eV per atom, from fcc Th (space group Fm-3m) and Si (space group Fd-3m).", "Magnetism: no moments. No lower state came from starting with parallel spins.", "Band gap (rev-vdW-DF2): none, so it is a metal. The density of states at the Fermi level, averaged over about 0.1 eV, is 0.47 per eV per atom."]}, "run_times": {"this_calculation": ["VASP, rev-vdW-DF2 single point, 3 runs (3 atoms, light settings): from 15 s (5×5×5 k-mesh, spin-polarised) to 26 s (8×8×8 k-mesh, spin-polarised) on 16 vCPUs (AMD EPYC), summing to 58 s.", "The learned potential PET-OMat, finite-difference Hessian to precondition DFT's relaxation, 2 runs (3 atoms): 7 s each on 4 vCPUs (Intel Xeon).", "VASP, rev-vdW-DF2 relaxation, 2 runs (3 atoms): 60 s (13×13×13 k-mesh, 3 steps) and 62 s (392 k-points, 4 steps) on 16 vCPUs (AMD EPYC).", "VASP, rev-vdW-DF2 single point with band energies (3 atoms, 10×10×10 k-mesh, bands at 171 k-points): 47 s on 16 vCPUs (Intel Xeon).", "Together these used 61 vCPU-minutes."]}}